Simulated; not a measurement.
{"formula": "IrTaO4", "space_group": "I4_1md", "property": "spin–orbit splittings at the band edges", "method": {"name": "r²SCAN with spin–orbit coupling", "program": "dft", "known_error": "In our tests on 11 semiconductors with no atom heavier than tellurium, r²SCAN's split-off energies were typically 5% under the measured ones (in Carrier and Wei, arXiv:cond-mat/0403409), while its gaps are usually too narrow, and its spin splittings have had only one test against measurement (Sakano et al., arXiv:1205.3005)."}, "notes": ["The bands, and so the gap, were made self-consistent with spin–orbit coupling, with no atom moved.", "Coordinates of k are in the reciprocal axes of the conventional cell.", "The remaining notes are on the crystal's structure and ground state.", "In our tests on compounds of Rh, Ir, Pd, Pt or Au with oxygen or a halogen, the gap in r²SCAN was typically 30 to 50% narrower than HSE06's, which may itself be too wide.", "With spin–orbit coupling a gap in r²SCAN is usually too narrow, so it needn't be nearer the real one than the gap without."], "values": {"r²SCAN_gap_without_the_coupling_eV": 1.4, "r²SCAN_gap_with_the_coupling_eV": 1.25, "valence_top_at": "near k = (0.04, 0.02, 0.65)", "conduction_bottom_at": "near k = (0.1, 0.1, 0.6)", "valence_spin_splitting_meV": 17, "conduction_spin_splitting_meV": 120}, "structure": {"cell": {"a": 6.756, "c": 5.97}, "sites": [["Ir", "4a", 0, 0, 0], ["Ta", "4a", 0, 0, 0.4809], ["O", "8b", 0, 0.1978, 0.7387], ["O", "8b", 0, 0.2054, 0.2591]], "relaxed_in": "r²SCAN", "starting_structure": "a calculated one from the Alexandria database"}, "ground_state": {"method": "r²SCAN", "program": "dft", "energy_above_hull_meV_per_atom": 95, "magnetic_order": "none"}, "notes_on_the_results": {"notes": ["Without the coupling, neither edge is a threefold level that lies clear of the other bands, so no split-off energy is given.", "Spins at the valence edge: the band's two branches lie 17 meV apart. The edge is a valley away from the k-points at which time reversal makes them meet, so it has no linear coefficient. Of such points the band comes nearest to the edge at the zone-boundary point k = (0.5, 0.5, 0), 216 meV lower, near which its branches part by 2αk, with α of 0.54 eV Å along [1 1 0], 0.26 along [0 0 1], and next to nothing at right angles to both.", "Spins at the conduction edge: the band's two branches lie 117 meV apart. The edge is a valley away from the k-points at which time reversal makes them meet, so it has no linear coefficient. Of such points the band comes nearest to the edge at the zone-boundary point k = (0.5, 0, 0.5), 277 meV higher, near which its branches part by 2αk, with α of 1.45 eV Å along [0 1 0], 0.31 roughly along [1 0 0], and next to nothing at right angles to both."]}, "run_times": {"this_property": ["r²SCAN+SOC single point with band energies (12 atoms, 4×4×4 k-mesh, with a search for the band edges over many further k-points): 15 s on 16 vCPUs (AMD EPYC)."]}}